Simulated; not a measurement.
{"formula": "Li4PdCd", "space_group": "Cmcm", "property": "electric field gradients and quadrupole couplings", "method": {"name": "r²SCAN", "program": "our DFT code", "known_error": "In our tests on 74 crystals, 83 quadrupole couplings of various elements lay typically 10% from the measured ones, and within 25% four times in five, though small ones can be far off."}, "notes": ["The gradients are for atoms at rest. Vzz is the tensor's principal value of largest size. A coupling is the size of eQVzz/h, for the isotope's tabulated quadrupole moment Q (Stone, IAEA, INDC(NDS)-0833, 2021). A site's number counts its element's sites in the structure's order.", "The gradient at Pd is what is left of large parts that cancel. In our repeats of gradients over 0.3 × 10²¹ V/m² that passed our other checks, our DFT code's and VASP's sizes differed by over a quarter at 3 of 36 sites of Pd and 12 of 55 of Pt."], "caution": "Some of these results are doubtful; see the notes after them.", "values": {"sites": {"Li1": {"Vzz_1e21_V_per_m2": 0.05, "asymmetry": 0.04, "Vzz_axis": "along a (towards a neighbouring Li)", "isotope": "7Li", "quadrupole_coupling_size_MHz": 0.044, "highest_NQR_line_MHz": 0.022}, "Li2": {"Vzz_1e21_V_per_m2": 0.06, "asymmetry": 0.47, "Vzz_axis": "at 59° to its shortest bond (to Li)", "isotope": "7Li", "quadrupole_coupling_size_MHz": 0.058, "highest_NQR_line_MHz": 0.03}, "Pd": {"Vzz_1e21_V_per_m2": -5.82, "asymmetry": 0.19, "isotope": "105Pd", "quadrupole_coupling_size_MHz": 92.8, "highest_NQR_line_MHz": 27.6}, "Cd": {"Vzz_1e21_V_per_m2": -12.5, "asymmetry": 0.02}}}, "structure": {"cell": {"a": 5.509, "b": 15.46, "c": 4.44}, "sites": [["Li", "8g", 0.2298, 0.0419, 0.25], ["Li", "8g", 0.2437, 0.208, 0.25], ["Pd", "4c", 0, 0.8737, 0.25], ["Cd", "4c", 0, 0.3781, 0.25]], "relaxed_in": "r²SCAN", "starting_structure": "a calculated one from the Alexandria database"}, "ground_state": {"method": "r²SCAN", "program": "our DFT code", "energy_above_hull_meV_per_atom": 6, "magnetic_order": "none"}, "notes_on_the_results": {"notes": ["At Pd and Cd, a coarser mesh of k-points may change the gradient by up to a quarter, or by 0.04 × 10²¹ V/m² where it is small."]}, "run_times": {"this_property": ["Our DFT code, r²SCAN single point with electric field gradients, 2 runs (12 atoms): 11 s (1,008 k-points) and 13 s (480 k-points) on 16 vCPUs (Intel Xeon)."]}}